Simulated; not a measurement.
{"series": "Responses to fields and strains: ZrO2 with 2n Y on cation sites and n anion vacancies, in a cell of 32 formula units, as a (001) film at -2% strain", "what_changes": "the number n", "about": "These values are gathered from the members' own records, and the series may have further members that aren't given here. A pair of members is compared in the methods that have both. The methods disagree on it if two put it in opposite orders, each by more than any stated margin, and it's otherwise too close to tell if one is within that margin. Signs are counted likewise. A percentage is null where the mean size is within the margin. Agreement between methods doesn't show that they're right.", "quantities": [{"quantity": "the polar phase's static permittivity normal to the film", "methods_and_checks": ["DFT, for one domain at 0 K, from structures that the learned potential PET-MAD proposed. Each functional has its own relaxations. Against measurements, the static permittivity of stress-free cells in r²SCAN+rVV10 had errors of −31 to +145% (8 values) in HfO2 and its alloys and −11 to +27% (6 values) in ZrO2 and its alloys."], "members": [{"member": "n = 0 (Zr32O64)", "r²SCAN+rVV10": 25.7, "r²SCAN": 26.4, "PBEsol": 26.4, "LDA": 24.9}, {"member": "n = 1 (Zr30Y2O63)", "r²SCAN+rVV10": 28.0, "r²SCAN": 28.4, "PBEsol": 29.0, "LDA": 28.8}, {"member": "n = 2 (Zr28Y4O62)", "note": "Its own record lists a doubt. Of two searches for the stress-free polar phase, before any neutral vacancy was added, the less distorted cell was kept, which lay 15% of the way to another phase or variant. The other, at 28%, was 20 meV per formula unit lower in r²SCAN+rVV10. The polar phase's ions don't respond linearly to fields of ±1 MV/cm in r²SCAN+rVV10, so its linear values may hold only for much smaller ones. The polar phase's ions don't respond linearly to strains of ±0.5% in r²SCAN+rVV10, so its linear values may hold only for much smaller ones.", "r²SCAN+rVV10": 50.9, "r²SCAN": 37.7, "PBEsol": 49.6}], "agreement": {"margin": 0.4, "all methods": {"on_each_member's_sign": {"agree": 3, "disagree": 0}, "on_each_pair's_order": {"agree": 3, "disagree": 0}}, "r²SCAN against r²SCAN+rVV10": {"on_each_member's_sign": {"agree": 3, "disagree": 0}, "on_each_pair's_order": {"agree": 3, "disagree": 0}, "mean_difference": -4.03, "mean_absolute_difference_as_percent_of_the_mean_size": 13.7, "mean_absolute_difference_in_changes_between_members_as_percent_of_their_mean_size": 55.2}, "PBEsol against r²SCAN+rVV10": {"on_each_member's_sign": {"agree": 3, "disagree": 0}, "on_each_pair's_order": {"agree": 3, "disagree": 0}, "mean_difference": 0.133, "mean_absolute_difference_as_percent_of_the_mean_size": 2.9, "mean_absolute_difference_in_changes_between_members_as_percent_of_their_mean_size": 9.1}, "LDA against r²SCAN+rVV10": {"on_each_member's_sign": {"agree": 2, "disagree": 0}, "on_each_pair's_order": {"agree": 1, "disagree": 0}, "mean_difference": 0.0, "mean_absolute_difference_as_percent_of_the_mean_size": 3.0, "mean_absolute_difference_in_changes_between_members_as_percent_of_their_mean_size": 69.6}}}, {"quantity": "the polar phase's e33, in C/m²", "methods_and_checks": ["DFT, for one domain at 0 K, from structures that the learned potential PET-MAD proposed. Each functional has its own relaxations. Signs are for an axis along the polarisation, as counted from the fluorite structure. This quantity wasn't checked against measurements in HfO2 or ZrO2."], "members": [{"member": "n = 0 (Zr32O64)", "r²SCAN+rVV10": -0.98, "r²SCAN": -0.76, "PBEsol": -0.9, "LDA": -1.19}, {"member": "n = 1 (Zr30Y2O63)", "r²SCAN+rVV10": -0.95, "r²SCAN": -0.68, "PBEsol": -0.82, "LDA": -1.14}, {"member": "n = 2 (Zr28Y4O62)", "note": "Its own record lists a doubt. Of two searches for the stress-free polar phase, before any neutral vacancy was added, the less distorted cell was kept, which lay 15% of the way to another phase or variant. The other, at 28%, was 20 meV per formula unit lower in r²SCAN+rVV10. The polar phase's ions don't respond linearly to fields of ±1 MV/cm in r²SCAN+rVV10, so its linear values may hold only for much smaller ones. The polar phase's ions don't respond linearly to strains of ±0.5% in r²SCAN+rVV10, so its linear values may hold only for much smaller ones.", "r²SCAN": 0.29, "PBEsol": 0.7}]}, {"quantity": "the polar phase's d33 with its plane clamped, in pm/V", "methods_and_checks": ["DFT, for one domain at 0 K, from structures that the learned potential PET-MAD proposed. Each functional has its own relaxations. Signs are for an axis along the polarisation, as counted from the fluorite structure. This quantity wasn't checked against measurements in HfO2 or ZrO2."], "members": [{"member": "n = 0 (Zr32O64)", "r²SCAN+rVV10": -2.43, "r²SCAN": -1.87, "PBEsol": -2.28, "LDA": -2.91}, {"member": "n = 1 (Zr30Y2O63)", "r²SCAN+rVV10": -2.39, "r²SCAN": -1.7, "PBEsol": -2.12, "LDA": -2.81}, {"member": "n = 2 (Zr28Y4O62)", "note": "Its own record lists a doubt. Of two searches for the stress-free polar phase, before any neutral vacancy was added, the less distorted cell was kept, which lay 15% of the way to another phase or variant. The other, at 28%, was 20 meV per formula unit lower in r²SCAN+rVV10. The polar phase's ions don't respond linearly to fields of ±1 MV/cm in r²SCAN+rVV10, so its linear values may hold only for much smaller ones. The polar phase's ions don't respond linearly to strains of ±0.5% in r²SCAN+rVV10, so its linear values may hold only for much smaller ones.", "r²SCAN": 0.69, "PBEsol": 1.72}]}, {"quantity": "the tetragonal phase's static permittivity normal to the film, with its fourfold axis in the film's plane", "methods_and_checks": ["DFT, for one domain at 0 K, from structures that the learned potential PET-MAD proposed. Each functional has its own relaxations. Against measurements, the static permittivity of stress-free cells in r²SCAN+rVV10 had errors of −31 to +145% (8 values) in HfO2 and its alloys and −11 to +27% (6 values) in ZrO2 and its alloys."], "members": [{"member": "n = 0 (Zr32O64)", "r²SCAN+rVV10": 52.7, "r²SCAN": 59.8, "PBEsol": 56.1, "LDA": 45.2}, {"member": "n = 1 (Zr30Y2O63)", "r²SCAN+rVV10": 43.3, "r²SCAN": 48.6, "PBEsol": 45.8, "LDA": 37.7}], "agreement": {"margin": 0.5, "all methods": {"on_each_member's_sign": {"agree": 2, "disagree": 0}, "on_each_pair's_order": {"agree": 1, "disagree": 0}}, "r²SCAN against r²SCAN+rVV10": {"on_each_member's_sign": {"agree": 2, "disagree": 0}, "on_each_pair's_order": {"agree": 1, "disagree": 0}, "mean_difference": 6.2, "mean_absolute_difference_as_percent_of_the_mean_size": 12.9, "mean_absolute_difference_in_changes_between_members_as_percent_of_their_mean_size": 19.1}, "PBEsol against r²SCAN+rVV10": {"on_each_member's_sign": {"agree": 2, "disagree": 0}, "on_each_pair's_order": {"agree": 1, "disagree": 0}, "mean_difference": 2.95, "mean_absolute_difference_as_percent_of_the_mean_size": 6.1, "mean_absolute_difference_in_changes_between_members_as_percent_of_their_mean_size": 9.6}, "LDA against r²SCAN+rVV10": {"on_each_member's_sign": {"agree": 2, "disagree": 0}, "on_each_pair's_order": {"agree": 1, "disagree": 0}, "mean_difference": -6.55, "mean_absolute_difference_as_percent_of_the_mean_size": 13.6, "mean_absolute_difference_in_changes_between_members_as_percent_of_their_mean_size": 20.2}}}, {"quantity": "the monoclinic phase's static permittivity normal to the film, with its long axis (when stress-free) along the film's normal and its twofold axis in the film's plane", "methods_and_checks": ["DFT, for one domain at 0 K, from structures that the learned potential PET-MAD proposed. Each functional has its own relaxations. Against measurements, the static permittivity of stress-free cells in r²SCAN+rVV10 had errors of −31 to +145% (8 values) in HfO2 and its alloys and −11 to +27% (6 values) in ZrO2 and its alloys."], "members": [{"member": "n = 0 (Zr32O64)", "r²SCAN+rVV10": 16.0, "r²SCAN": 16.2, "PBEsol": 16.4, "LDA": 15.6}, {"member": "n = 1 (Zr30Y2O63)", "r²SCAN+rVV10": 16.0, "r²SCAN": 16.3, "PBEsol": 16.6, "LDA": 15.7}, {"member": "n = 2 (Zr28Y4O62)", "r²SCAN+rVV10": 16.4, "r²SCAN": 16.7, "PBEsol": 17.0, "LDA": 16.1}], "agreement": {"margin": 0.2, "all methods": {"on_each_member's_sign": {"agree": 3, "disagree": 0}, "on_each_pair's_order": {"agree": 2, "disagree": 0, "too_close_to_tell": 1}}, "r²SCAN against r²SCAN+rVV10": {"on_each_member's_sign": {"agree": 3, "disagree": 0}, "on_each_pair's_order": {"agree": 2, "disagree": 0, "too_close_to_tell": 1}, "mean_difference": 0.267, "mean_absolute_difference_as_percent_of_the_mean_size": 1.7, "mean_absolute_difference_in_changes_between_members_as_percent_of_their_mean_size": 25.0}, "PBEsol against r²SCAN+rVV10": {"on_each_member's_sign": {"agree": 3, "disagree": 0}, "on_each_pair's_order": {"agree": 2, "disagree": 0, "too_close_to_tell": 1}, "mean_difference": 0.533, "mean_absolute_difference_as_percent_of_the_mean_size": 3.3, "mean_absolute_difference_in_changes_between_members_as_percent_of_their_mean_size": 50.0}, "LDA against r²SCAN+rVV10": {"on_each_member's_sign": {"agree": 3, "disagree": 0}, "on_each_pair's_order": {"agree": 2, "disagree": 0, "too_close_to_tell": 1}, "mean_difference": -0.333, "mean_absolute_difference_as_percent_of_the_mean_size": 2.1, "mean_absolute_difference_in_changes_between_members_as_percent_of_their_mean_size": 25.0}}}]}